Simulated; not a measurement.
{"formula": "Tl2MnI2Br4", "space_group": "C2/m", "property": "relaxed structure and formation energy", "method": {"name": "r²SCAN+U+rVV10 (U = 1.7 eV on Mn)", "program": "our DFT code", "known_error": "On oxides and halides with a U in our tests, it missed measured formation enthalpies by 0.03 eV per atom and volumes by 2% on average. Its competing phases and elements may have used any of our builds. Put on one zero, their energies agreed within 0.13 meV per atom in nine of ten, but about one magnetic run in fifty ended in another state."}, "notes": ["A learned potential took the relaxation's first steps, and DFT finished it. No distortion of lower symmetry was looked for, except any that an order of spins or orbitals brings, so the crystal may be unstable against one.", "The values with spin–orbit coupling rest on a further run, with no atom moved and the spins started along c. All the others leave it out. In our tests on six compounds, our DFT code and VASP differed by 0.01 eV per atom on average in the coupling's effect on the formation energy.", "The hull is built from a list of measured and predicted phases of these elements, in the same method. Most of those were relaxed by a learned potential and then loosely by DFT, which in a few left the potential's cell as it was.", "The energies of the metals with a U, and of O₂, F₂ and Cl₂, each have a shift that is fitted to measured formation enthalpies.", "Our list of phases has no other structure of this formula, so none was compared.", "A non-collinear magnetic order, of which none was calculated, may be lower.", "r²SCAN+U+rVV10 can choose the wrong magnetic order, or give one to a crystal that really has none."], "caution": "Some of these results are doubtful; see the notes after them.", "values": {"formation_energy_eV_per_atom": -0.728, "energy_above_hull_meV_per_atom": 128, "band_gap_eV": 0.0, "states_at_fermi_level_per_eV_per_atom": 0.03, "unenhanced_sommerfeld_coefficient_mJ_per_K2_per_mol_of_atoms": 0.06, "density_g_per_cm3": 5.99, "volume_Å3_per_atom": 31.94, "magnetic_order": "ferromagnetic", "kind_of_order_is_decided_in_this_method": false, "net_moment_μB_per_formula_unit": 3.01, "formation_energy_with_spin_orbit_eV_per_atom": -0.69, "band_gap_with_spin_orbit_eV": 0.0, "states_at_fermi_level_with_spin_orbit_per_eV_per_atom": 0.05, "dimensions_of_bonding": 3, "is_polar": false, "nearest_neighbours_Å": {"Mn–Br": 2.45, "Mn–I": 2.95, "Tl–Br": 3.41}, "neighbours": {"Tl": "6 Br (2 at 3.41, 2 at 3.46 and 2 at 3.64 Å) and 3 I (2 at 3.72 and 1 at 3.73 Å) [2 more Br at 4.27 Å]", "Mn": "4 Br at 2.45 Å and 2 I at 2.95 Å [MnBr₄I₂ octahedron]", "I": "1 Mn at 2.95 Å, 1 I at 3.30 Å (Mn–I–I 157°) and 3 Tl (2 at 3.72 and 1 at 3.73 Å)", "Br": "1 Mn at 2.45 Å and 3 Tl (1 at 3.41, 1 at 3.46 and 1 at 3.64 Å)"}, "lowest_mixture_of_other_formulas": [{"formula": "TlMnBr3", "space_group": "Pnma", "share_of_atoms": 0.556, "formation_energy_eV_per_atom": -1.159, "structure_is_by_analogy": true}, {"formula": "TlBr", "space_group": "Pm-3m", "share_of_atoms": 0.222, "formation_energy_eV_per_atom": -0.954, "structure_is_from": "the Materials Project"}, {"formula": "I2", "share_of_atoms": 0.222}], "energy_above_that_mixture_meV_per_atom": 128}, "structure": {"cell": {"a": 11.62, "b": 7.308, "c": 8.815, "beta": 129.81}, "sites": [["Tl", "4i", 0.2543, 0, 0.7299], ["Mn", "2a", 0, 0, 0], ["I", "4i", 0.3163, 0, 0.3642], ["Br", "8j", 0.0431, 0.2378, 0.8451]], "relaxed_in": "r²SCAN+U+rVV10 (U = 1.7 eV on Mn)", "before_relaxation": {"source": "a calculated one from the Alexandria database", "space_group": "I4/mmm", "cell": {"a": 7.436, "c": 10.996}, "sites": [["Tl", "4d", 0, 0.5, 0.25], ["Mn", "2a", 0, 0, 0], ["I", "4e", 0, 0, 0.2467], ["Br", "8h", 0.2326, 0.2326, 0]]}}, "notes_on_the_results": {"notes": ["The states at the Fermi level are averaged over about 0.1 eV. Its bands overlap so little that this average may be what gives it most of them, so they and the Sommerfeld coefficient are only rough.", "The crystal's relaxation moved far from the starting structure.", "The crystal's relaxation began in space group I4/mmm with 9 atoms in the primitive cell, and didn't keep that symmetry.", "Through its 3 I and 6 Br, Tl shares faces with 1 Tl and 2 Mn, edges with 4 Tl and 1 Mn, and corners with 6 Tl and 1 Mn. Through its 2 I and 4 Br, Mn shares faces with 4 Tl, edges with 2 Tl, and corners with 2 Tl.", "The formation energy is relative to hcp Tl, Mn's fitted energy, solid I₂ and solid Br₂.", "The magnetic order is undecided, since the lowest states are too close to rank with confidence.", "The gap depends on the order: in r²SCAN+U+rVV10 and on the same k-points, another state, with opposed spins and no net moment, has a gap of 0.26 eV.", "Occupations of the d shells' natural orbitals, out of 1 for each spin, with U = 1.7 eV on Mn: Mn, majority 1.00 × 3, 0.94, 0.74 and minority 0.26, 0.18, 0.06, 0.05 × 2.", "The electrons with a U may settle in several states, and this is the lowest that a search found in this cell.", "Any gap is under 0.05 eV, as the valence and conduction bands touch or nearly do.", "With spin–orbit coupling it has no gap, as the valence and conduction bands, of both spins together, overlap by at least 0.15 eV. Without it there is none, as they touch.", "The crystal comes out as a metal with its U, which suits insulators: a U favours moments, and an order of charges or orbitals that would open a gap can be missed."]}, "run_times": {"relaxation_and_ground_state": ["The learned potential PET-OMat, first guess at the structure, which DFT may not use (9 atoms): 8 s on 4 vCPUs (AMD EPYC).", "Our DFT code, r²SCAN+U+rVV10 single point, 25 runs (spin-polarised): from 7 s (9 atoms, 36 k-points) to 29 s (18 atoms, 32 k-points, light settings) on 4 vCPUs, summing to 7.0 min.", "Our DFT code, r²SCAN+U+rVV10 single point, 16 runs (spin-polarised, light settings): from 6 s (18 atoms, 32 k-points) to 32 s (36 atoms, 20 k-points) on 16 vCPUs (Intel Xeon), summing to 4.0 min.", "Our DFT code, r²SCAN+U+rVV10 search for the lowest filling of the orbitals, 3 runs (9 atoms, spin-polarised, light settings): from 13 s to 2.9 min (both of those: 2×2×2 k-mesh) on 4 vCPUs, summing to 3.8 min.", "Our DFT code, r²SCAN+U+rVV10 relaxation, 18 runs (spin-polarised): from 11 s (9 atoms, 5×5×5 k-mesh, 2 steps) to 12 min (36 atoms, 128 k-points, 13 steps) on 16 vCPUs (Intel Xeon), summing to 33 min.", "Our DFT code, r²SCAN+U+rVV10 single point with band energies, 3 runs (9 atoms, 360 k-points, spin-polarised): from 27 s (bands at 15 k-points) to 99 s (bands at 220 k-points) on 16 vCPUs (Intel Xeon), summing to 2.7 min.", "Our DFT code, r²SCAN+U+rVV10 single point with density of states (9 atoms, 72 k-points, 576-point k-mesh for the density of states, spin-polarised): 24 s on 16 vCPUs (Intel Xeon).", "Our DFT code, r²SCAN+U+rVV10+SOC single point with density of states (9 atoms, 72 k-points, 576-point k-mesh for the density of states): 2.1 min on 16 vCPUs (Intel Xeon).", "Our DFT code, r²SCAN+U+rVV10+SOC single point with band energies (9 atoms, 72 k-points, bands at 16 k-points): 32 s on 16 vCPUs (Intel Xeon).", "Together these used 12 vCPU-hours."]}}